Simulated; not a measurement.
{"formula": "La2PdN2", "space_group": "I4/mmm", "property": "spin–orbit splittings at the band edges", "method": {"name": "r²SCAN with spin–orbit coupling", "program": "dft", "known_error": "In our tests on 11 semiconductors with no atom heavier than tellurium, r²SCAN's split-off energies were typically 5% under the measured ones (in Carrier and Wei, arXiv:cond-mat/0403409), while its gaps are usually too narrow, and its spin splittings have had only one test against measurement (Sakano et al., arXiv:1205.3005)."}, "notes": ["The bands, and so the gap, were made self-consistent with spin–orbit coupling, with no atom moved.", "The crystal has an inversion, which with time reversal keeps every level twofold, so no band's spins are split.", "Coordinates of k are in the reciprocal axes of the conventional cell."], "caution": "The crystal's structure or ground state is in some doubt; see the notes after the results.", "values": {"r²SCAN_gap_without_the_coupling_eV": 0.36, "r²SCAN_gap_with_the_coupling_eV": 0.34, "valence_top_at": "zone-boundary point k = (0.5, 0.5, 0)", "conduction_bottom_at": "zone-boundary point k = (0.5, 0.5, 0)", "valence_spin_splitting_meV": 0, "valence_spin_splitting_coefficient_α_eV_Å": 0, "conduction_spin_splitting_meV": 0, "conduction_spin_splitting_coefficient_α_eV_Å": 0}, "structure": {"cell": {"a": 3.729, "c": 12.872}, "sites": [["La", "4e", 0, 0, 0.3495], ["Pd", "2a", 0, 0, 0], ["N", "4e", 0, 0, 0.1652]], "relaxed_in": "r²SCAN", "starting_structure": "a calculated one from the Alexandria database"}, "ground_state": {"method": "r²SCAN", "program": "dft", "energy_above_hull_meV_per_atom": 0, "magnetic_order": "none"}, "notes_on_the_results": {"notes": ["Without the coupling, neither edge is a threefold level that lies clear of the other bands, so no split-off energy is given.", "The remaining notes are on the crystal's structure and ground state.", "In r²SCAN, a gap as narrow as this crystal's is often half the real one, or less."]}, "run_times": {"this_property": ["r²SCAN+SOC single point with band energies (5 atoms, 147 k-points, with a search for the band edges over many further k-points): 9 s on 16 vCPUs (AMD EPYC)."]}}